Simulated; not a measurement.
{"formula": "Li2MnInS4", "space_group": "P2/m", "property": "relaxed structure and formation energy", "method": {"name": "r²SCAN", "program": "dft", "known_error": "On magnetic metals in our tests, it missed measured formation enthalpies by 0.08 eV per atom and volumes by 2% on average. Its competing phases and elements may have used any of our builds. Put on one zero, their energies agreed within 0.13 meV per atom in nine of ten, but about one magnetic run in fifty ended in another state."}, "notes": ["A learned potential took the relaxation's first steps, and DFT finished it. No distortion of lower symmetry was looked for, except any that an order of spins or orbitals brings, so the crystal may be unstable against one.", "The hull is built from a list of measured and predicted phases of these elements, in the same method. Most of those were relaxed by a learned potential and then loosely by DFT, which in a few left the potential's cell as it was.", "In our tests the cohesive energies of 22 transition metals missed by 0.4 eV per atom on average, and a compound carries its elements' errors in proportion.", "The states at the Fermi level are averaged over about 0.1 eV.", "A label such as Li1 counts that element's sites, in the structure's order.", "Our list of phases has no other structure of this formula, so none was compared.", "Without a U, r²SCAN can turn an insulating sulfide or selenide with moments into a metal, as r²SCAN did GaV₄S₈ in our tests, though most such metals had no gap in HSE06 either.", "r²SCAN can give a metal moments that are too large, or that the real one lacks, and can choose the wrong order."], "structure": {"cell": {"a": 6.314, "b": 3.662, "c": 6.438, "beta": 108.99}, "sites": [["Li", "1a", 0, 0, 0], ["Li", "1e", 0.5, 0.5, 0], ["Mn", "1f", 0, 0.5, 0.5], ["In", "1g", 0.5, 0, 0.5], ["S", "2m", 0.2356, 0, 0.7356], ["S", "2n", 0.2374, 0.5, 0.2634]], "relaxed_in": "r²SCAN", "before_relaxation": {"source": "a calculated one from the Alexandria database", "space_group": "P2/m", "cell": {"a": 6.327, "b": 3.678, "c": 6.439, "beta": 108.97}, "sites": [["Li", "1a", 0, 0, 0], ["Li", "1e", 0.5, 0.5, 0], ["Mn", "1f", 0, 0.5, 0.5], ["In", "1g", 0.5, 0, 0.5], ["S", "2m", 0.2342, 0, 0.736], ["S", "2n", 0.2329, 0.5, 0.2636]]}}, "values": {"formation_energy_eV_per_atom": -1.095, "energy_above_hull_meV_per_atom": 55, "cohesive_energy_eV_per_atom": 3.67, "band_gap_eV": 0.0, "states_at_fermi_level_per_eV_per_atom": 0.22, "unenhanced_sommerfeld_coefficient_mJ_per_K2_per_mol_of_atoms": 0.53, "density_g_per_cm3": 3.68, "volume_Å3_per_atom": 17.59, "magnetic_order": "ferromagnetic", "kind_of_order_is_decided_in_this_method": true, "net_moment_μB_per_formula_unit": 4.0, "dimensions_of_bonding": 3, "is_polar": false, "nearest_neighbours_Å": {"Mn–S": 2.46, "In–S": 2.6, "Li–S": 2.6}, "neighbours": {"Li1": "6 S (2 at 2.60 and 4 at 2.61 Å) [LiS₆ octahedron, angles 85 to 95°]", "Li2": "6 S (4 at 2.68 and 2 at 2.73 Å) [LiS₆ octahedron, angles 86 to 94°]", "Mn": "6 S (2 at 2.46 and 4 at 2.53 Å) [MnS₆ octahedron]", "In": "6 S at 2.60 Å [InS₆ octahedron, angles 86 to 94°]", "S1": "2 Mn at 2.53 Å, 1 In at 2.60 Å and 3 Li (1 at 2.60 and 2 at 2.68 Å)", "S2": "1 Mn at 2.46 Å, 2 In at 2.60 Å and 3 Li (2 at 2.61 and 1 at 2.73 Å)"}, "shortest_distances_of_other_pairs_Å": {"Li–Li": 3.65, "Mn–In": 3.65, "Mn–Mn": 3.66, "In–In": 3.66, "Li–Mn": 3.7, "Li–In": 3.7}, "lowest_mixture_of_other_formulas": [{"formula": "LiInS2", "space_group": "Pna2_1", "share_of_atoms": 0.5, "formation_energy_eV_per_atom": -1.134, "structure_is_from": "the Materials Project"}, {"formula": "LiMnS2", "space_group": "Pnnm", "share_of_atoms": 0.5, "formation_energy_eV_per_atom": -1.166, "structure_is_from": "our own calculations"}], "energy_above_that_mixture_meV_per_atom": 55}, "notes_on_the_results": {"notes": ["Through its 6 S, Li1 shares edges with 6 Li, 4 Mn and 2 In, and corners with 6 In. Through its 6 S, Li2 shares edges with 6 Li, 2 Mn and 4 In, and corners with 6 Mn. Through its 6 S, Mn shares edges with 6 Li, 2 Mn and 4 In, and corners with 6 Li. Through its 6 S, In shares edges with 6 Li, 4 Mn and 2 In, and corners with 6 Li.", "The formation energy is relative to bcc Li, antiferromagnetic δ-Mn (lower in r²SCAN than its usual form), tetragonal In and orthorhombic S₈.", "Its electrons could fill whole bands, but these overlap the next by at least 0.72 eV."]}, "run_times": {"relaxation_and_ground_state": ["The learned potential PET-OMat, first guess at the structure, which DFT may not use (8 atoms): 13 s on 4 vCPUs (AMD EPYC).", "r²SCAN single point, 9 runs (8 atoms, spin-polarised): from 13 s (80 k-points) to 22 s (252 k-points, light settings) on 4 vCPUs (Intel Xeon), summing to 3.0 min.", "r²SCAN single point, 12 runs (spin-polarised): from 7 s (16 atoms, 120 k-points, light settings) to 29 s (16 atoms, 7×7×7 k-mesh) on 16 vCPUs (Intel Xeon), summing to 2.9 min.", "r²SCAN relaxation, 4 runs (spin-polarised): from 22 s (8 atoms, 250 k-points, 6 steps) to 33 s (8 atoms, 616 k-points, 5 steps) on 16 vCPUs (Intel Xeon), summing to 1.9 min.", "r²SCAN single point with band energies, 2 runs (8 atoms, 686 k-points, spin-polarised): 29 s (bands at 22 k-points) and 31 s (bands at 446 k-points) on 16 vCPUs (Intel Xeon).", "Together these used 1.7 vCPU-hours."]}}